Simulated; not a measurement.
{"formula": "WSe2", "space_group": "P-6m2", "property": "Seebeck coefficient against doping and temperature", "of": {"carriers": "electrons"}, "method": {"name": "Boltzmann equation at a constant relaxation time, on HSE06's bands with spin–orbit coupling, as our own script fitted them to its levels and r²SCAN's", "program": "The DFT code and BoltzTraP2 26.3.1", "known_error": "In our only tests with gaps over 1 eV in r²SCAN, on three oxides and TiCoSb, whose gaps reach 2.2 eV, it fell short of all 14 measured coefficients, typically by a third. Our checks add no k-points between the lines that a note describes, so a value can occasionally be off by several times what they show, above all where many bands cross near an edge, as in a supercell."}, "notes": ["Each mass is that of one parabolic band with as many electrons and the same conductivity or Seebeck coefficient.", "The values without an axis are for grains of all orientations side by side.", "While one sign of carrier conducts, the coefficient depends on how the relaxation time changes with energy, and not on its length. The second set of values has scattering in proportion to the density of states, which in doped crystals missed measurements by more, nearly always falling short, and sometimes had the wrong sign.", "Doping only moves the Fermi level in the static crystal's bands, which is crude at 10²¹ per cm³. Phonon drag and polarons are left out, and whether the crystal can be so doped or so heated isn't calculated.", "The remaining notes are on the crystal's structure and ground state.", "The gap in r²SCAN+rVV10 is typically 20 to 30% too narrow, by our tests.", "With spin–orbit coupling a gap in r²SCAN+rVV10 is usually too narrow, so it needn't be nearer the real one than the gap without."], "values": {"net_doping_per_cm3": [1e+18, 1e+19, 1e+20, 1e+21], "seebeck_coefficient_microvolt_per_K": {"300 K": [-502, -307, -139, -68], "600 K": [-631, -434, -251, -123], "900 K": [-713, -516, -324, -162]}, "seebeck_coefficient_with_scattering_by_density_of_states_microvolt_per_K": {"300 K": [-442, -247, -75, -11], "600 K": [-537, -340, -154, -42], "900 K": [-606, -409, -218, -76]}, "seebeck_coefficient_by_axis_microvolt_per_K": {"a": {"300 K": [-512, -317, -149, -70], "600 K": [-642, -444, -259, -126], "900 K": [-720, -523, -331, -164]}, "c": {"300 K": [-479, -283, -109, null], "600 K": [-597, -400, null, null], "900 K": [null, null, null, null]}}, "conductivity_over_relaxation_time_1e18_per_ohm_m_s": {"300 K": [0.051, 0.51, 4.6, 36], "600 K": [0.043, 0.42, 4.1, 35], "900 K": [0.037, 0.37, 3.6, 32]}, "conductivity_over_relaxation_time_by_axis_1e18_per_ohm_m_s": {"a": {"300 K": [0.054, 0.54, 5.2, 44], "600 K": [0.049, 0.49, 4.8, 43], "900 K": [0.045, 0.45, 4.4, 41]}, "c": {"300 K": [0.045, 0.44, 3.4, null], "600 K": [0.029, 0.29, null, null], "900 K": [null, null, null, null]}}, "undoped_seebeck_coefficient_microvolt_per_K": {"600 K": -132, "900 K": null}, "undoped_seebeck_coefficient_with_scattering_by_density_of_states_microvolt_per_K": {"600 K": -31, "900 K": 115}, "undoped_seebeck_coefficient_by_axis_microvolt_per_K": {"a": {"600 K": -25, "900 K": 10}, "c": {"600 K": -656, "900 K": null}}, "undoped_conductivity_over_relaxation_time_1e18_per_ohm_m_s": {"600 K": 7.4e-06, "900 K": 0.0015}, "undoped_conductivity_over_relaxation_time_by_axis_1e18_per_ohm_m_s": {"a": {"600 K": 9.2e-06, "900 K": 0.0019}, "c": {"600 K": 3.8e-06, "900 K": null}}, "undoped_carriers_of_each_sign_per_cm3": {"600 K": 94000000000000.0, "900 K": 2e+16}, "fermi_level_above_the_conduction_band_bottom_eV": {"300 K": [-0.09, -0.02, 0.06, 0.22], "600 K": [-0.24, -0.12, 0.01, 0.2], "900 K": [-0.42, -0.25, -0.06, 0.17]}, "conductivity_mass_in_electron_masses": {"300 K": [0.55, 0.56, 0.61, 0.79], "600 K": [0.66, 0.66, 0.69, 0.82], "900 K": [0.76, 0.76, 0.77, 0.87]}, "seebeck_mass_in_electron_masses": {"300 K": [1.1, 1.1, 1.2, 2.3], "600 K": [1.5, 1.5, 1.6, 2.3], "900 K": [1.8, 1.8, 1.9, 2.3]}, "highest_power_factor_over_relaxation_time_1e10_W_per_m_K2_s": {"300 K": 17, "600 K": 52, "900 K": 85}, "doping_at_that_power_factor_per_cm3": {"300 K": 1e+21, "600 K": 1e+21, "900 K": 1e+21}, "seebeck_coefficient_at_that_power_factor_microvolt_per_K": {"300 K": -68, "600 K": -123, "900 K": -162}, "with_a_coefficient_of_at_least_100_microvolt_per_K": {"highest_power_factor_over_relaxation_time_1e10_W_per_m_K2_s": {"300 K": 10}, "doping_at_that_power_factor_per_cm3": {"300 K": 3e+20}, "seebeck_coefficient_at_that_power_factor_microvolt_per_K": {"300 K": -100}}, "gap_of_these_bands_eV": 1.42}, "structure": {"cell": {"a": 3.303, "c": 26.503}, "sites": [["W", "1a", 0, 0, 0], ["W", "1d", "1/3", "2/3", 0.5], ["W", "2g", 0, 0, 0.2517], ["Se", "2g", 0, 0, 0.4372], ["Se", "2h", "1/3", "2/3", 0.0628], ["Se", "2i", "2/3", "1/3", 0.1889], ["Se", "2i", "2/3", "1/3", 0.3145]], "relaxed_in": "r²SCAN+rVV10", "starting_structure": "a calculated one from the Open Quantum Materials Database"}, "ground_state": {"method": "r²SCAN+rVV10", "program": "dft", "energy_above_hull_meV_per_atom": 5, "magnetic_order": "none"}, "notes_on_the_results": {"notes": ["The bands are r²SCAN's, corrected by a fit to HSE06's own levels at 35 k-points. Near the edges the fit misses a point that is left out of it by about 8 meV, on average.", "The bands have a gap of 1.42 eV, against a gap of 1.09 eV in r²SCAN with spin–orbit coupling.", "The sums count the calculated bands' states within 1.2 eV of the band edges, with BoltzTraP2's limit on the Fermi function's argument (fd._FD_XMAX) set to 60. For the second set, our script finds the mean squared velocity at each energy in bins of 0.005 meV, on up to eight randomly shifted k-meshes.", "BoltzTraP2 interpolated the bands from 229 k-points that symmetry leaves distinct, and misses further points near the edges by about 1 meV. The crystal's lattice planes lie up to 26.5 Å apart, so each k-point near a band edge was put on a line of 16 across the zone, at right angles to those planes. As a check, the sums were repeated with lines of half as many, and with a Fourier series that is smoother from one line to the next, each time with other random shifts. That changes the given tables of Seebeck coefficients and conductivities by 5% or less, with a coefficient's size taken as at least 86 μV/K and at most 500. Any that it changes by over 5%, or doesn't give, is null, as is an axis's coefficient wherever its conductivity is. So is any mass or power factor that rests on one, or itself changes by over 10%, or whose best doping isn't settled.", "The undoped values hang on the gap, and the coefficient above all on the assumption that electrons and holes have the same relaxation time. At 600 and 900 K they hold only for a perfect crystal, since a real one's defects can outnumber so few carriers. At 300 K so few carriers cross the gap that they aren't given.", "The highest power factor is sought among the dopings of 10¹⁷ to 10²¹ per cm³ that give the coefficient the carriers' own sign, and leave the Fermi level within 0.5 eV of the gap. At 300, 600 and 900 K it is still rising at one of those limits. At 300 K its coefficient is under 100 μV/K in size, so the carriers' own conduction of heat would leave a poor thermoelectric.", "The remaining notes are on the crystal's structure and ground state.", "The crystal lies 5 meV per atom above another structure of this formula, a measured one (COD 9012193) in space group P6_3/mmc."]}, "run_times": {"this_property": ["r²SCAN single point, 2 runs (12 atoms): 8 s (49 k-points) and 29 s (242 k-points) on 4 vCPUs (AMD EPYC).", "r²SCAN single point with band energies, 2 runs (12 atoms, 49 k-points): 18 s (bands at 18 k-points) and 31 s (bands at 47 k-points) on 4 vCPUs (AMD EPYC).", "r²SCAN+SOC single point with band energies, 3 runs (12 atoms, 49 k-points): from 9 s (bands at 10 k-points) to 26 s (bands at 61 k-points) on 16 vCPUs (AMD EPYC), summing to 50 s.", "r²SCAN+SOC single point with band energies, 2 runs (12 atoms, 49 k-points): 45 s (bands at 3 k-points) and 71 s (bands at 5 k-points) on 4 vCPUs (Intel Xeon).", "Gaussian-process model of a hybrid's correction to the bands, 3 runs: 1 to 2 s each on 4 vCPUs (AMD EPYC), summing to 4 s.", "HSE06+SOC single point with band energies, 5 runs (12 atoms, 25 k-points, bands at 6 k-points, light settings): 3.4 to 5.7 min each on 32 vCPUs (Intel Xeon), summing to 20 min.", "r²SCAN+SOC single point with band energies, 3 runs (12 atoms, 49 k-points): from 29 s to 39 s (both of those: bands at 56 k-points) on 16 vCPUs (Intel Xeon), summing to 1.8 min.", "BoltzTraP2, band interpolation and Boltzmann transport, 3 runs (12 atoms, 22 bands): from 39 s (129 irreducible k-points) to 1.9 min (229 irreducible k-points) on 4 vCPUs (AMD EPYC), summing to 4.3 min.", "Together these used 12 vCPU-hours."]}}